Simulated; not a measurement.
{"formula": "Cs4CuAgP2", "space_group": "C2/m", "property": "effective masses", "method": {"name": "r²SCAN+rVV10 without spin–orbit coupling or phonons, as the bare bands' conductivity masses, averaged over each edge's carriers at 300 K", "program": "The DFT code and BoltzTraP2 26.3.1", "known_error": "In our tests against HSE06 with spin–orbit coupling, r²SCAN's mean masses were 8% off for the electrons of 12 semiconductors and 13% off for the holes of nine, which were mostly too light."}, "notes": ["A carrier's mass is the harmonic mean over directions.", "The distance to the next band is the least at one k-point, among the states within 0.1 eV of the edge.", "Coordinates of k are in the reciprocal axes of the conventional cell."], "caution": "The crystal's structure or ground state is in some doubt; see the notes after the results.", "values": {"electron_mass_mₑ": 0.4, "electron_masses_by_direction_mₑ": {"at 6° from the normal to the bc plane": 0.31, "at 6° from c": 0.42, "along b": 0.52}, "electron_density_of_states_mass_mₑ": 0.66, "effective_density_of_conduction_states_at_300_K_per_cm3": 1.3e+19, "conduction_bottom_at": "zone-boundary point k = (0.5, 0.5, 0)", "distance_to_the_next_conduction_band_eV": 0.86, "hole_mass_mₑ": 1.5, "hole_masses_by_direction_mₑ": {"along b": 0.9, "along c": 1.4, "along a": 4.6}, "hole_density_of_states_mass_mₑ": 1.5, "effective_density_of_valence_states_at_300_K_per_cm3": 4.6e+19, "valence_top_at": "Γ", "distance_to_the_next_valence_band_eV": 0.55}, "structure": {"cell": {"a": 7.687, "b": 10.932, "c": 6.252, "beta": 91.08}, "sites": [["Cs", "8j", 0.1474, 0.3304, 0.2505], ["Cu", "2a", 0, 0, 0], ["Ag", "2c", 0, 0, 0.5], ["P", "4i", 0.2244, 0, 0.2304]], "relaxed_in": "r²SCAN+rVV10", "starting_structure": "a calculated one from the Open Quantum Materials Database"}, "ground_state": {"method": "r²SCAN+rVV10", "program": "dft", "energy_above_hull_meV_per_atom": 2, "magnetic_order": "none"}, "notes_on_the_results": {"notes": ["The remaining notes are on the crystal's structure and ground state.", "At its size, the gap in r²SCAN+rVV10 is typically 20 to 40% too narrow, by our tests, and can be under half the real one."]}, "run_times": {"this_property": ["r²SCAN+rVV10 single point with band energies, 6 runs (8 atoms, 36 k-points): from 5 s (bands at 63 k-points) to 12 s (bands at 320 k-points) on 16 vCPUs (AMD EPYC), summing to 53 s.", "BoltzTraP2, band interpolation and Boltzmann transport (8 atoms, 3 bands, 747 irreducible k-points): 25 s on 4 vCPUs (Intel Xeon).", "Together these used 16 vCPU-minutes."]}}